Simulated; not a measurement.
{"formula": "Zr2AsP", "space_group": "R3m", "property": "plasma frequency and Fermi velocity", "method": {"name": "r²SCAN", "program": "The DFT code and BoltzTraP2 26.3.1", "known_error": "In our tests on 28 metals, its plasma frequencies missed the measured ones by 13% in the median and were mostly too high, most of all in the magnets Fe and FeSn, at 1.7 and 2.6 times the measured."}, "notes": ["BoltzTraP2 interpolated the bands from 728 irreducible k-points. The sums over the Fermi surface are at 300 K, without spin–orbit coupling. The plasma frequency is Drude's, unscreened. All electrons are taken to have one mean free path λ, which isn't calculated. Correlations that make electrons heavier are left out."], "caution": "The crystal's structure or ground state is in some doubt; see the notes after the results.", "structure": {"cell": {"a": 3.725, "c": 19.439}, "sites": [["Zr", "3a", 0, 0, 0], ["Zr", "3a", 0, 0, 0.1835], ["As", "3a", 0, 0, 0.4239], ["P", "3a", 0, 0, 0.5925]], "relaxed_in": "r²SCAN", "starting_structure": "a calculated one from the Alexandria database"}, "values": {"plasma_frequency_eV": 1.51, "rms_fermi_velocity_1e5_m_per_s": 3.19, "resistivity_times_mean_free_path_1e-16_ohm_m2": 71.6, "lowest_plasma_frequency_eV": 1.03, "highest_plasma_frequency_eV": 1.7, "resistivity_times_mean_free_path_along_best_axis_1e-16_ohm_m2": 57.0, "resistivity_times_mean_free_path_along_worst_axis_1e-16_ohm_m2": 147}, "ground_state": {"method": "r²SCAN", "program": "dft", "energy_above_hull_meV_per_atom": 48, "magnetic_order": "none"}, "notes_on_the_results": {"notes": ["The plasma frequency is 1.70 eV in the ab plane and 1.03 along c, with a root mean square of 1.51. On their own k-mesh, these sums have 0.17 states per eV and atom at the Fermi level.", "The resistivity times λ is 57.0 × 10⁻¹⁶ Ω m² in the ab plane and 147 along c, with a harmonic mean of 71.6.", "The remaining notes are on the crystal's structure and ground state.", "The crystal lies 48 meV per atom above another structure of this formula, one built by analogy with a form of Zr₂SbP, in space group P6_3/mmc."]}, "run_times": {"this_property": ["r²SCAN single point with band energies, 4 runs (4 atoms, 578 k-points): from 19 s (bands at 132 k-points) to 33 s (bands at 320 k-points) on 4 vCPUs (Intel Xeon), summing to 94 s.", "r²SCAN single point with band energies (4 atoms, 578 k-points, bands at 728 k-points): 20 s on 16 vCPUs (Intel Xeon).", "BoltzTraP2, band interpolation and Boltzmann transport, 3 runs (4 atoms, 3 bands): from 3 s (132 irreducible k-points) to 5 s (728 irreducible k-points) on 4 vCPUs (AMD EPYC), summing to 11 s.", "Together these used 12 vCPU-minutes."]}}